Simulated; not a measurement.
{"formula": "Na3PbCe2S6", "space_group": "C2/m", "property": "magnetic ground state among collinear orders", "method": {"name": "r²SCAN", "program": "dft", "known_error": "On compounds of Ce, Yb and the actinides in our tests, it told rightly whether a magnet has a net moment or is an antiferromagnet in 29 of 41, and gave moments to 30 of 43 that have no magnetic order. Its competing phases and elements may have used any of our builds. Put on one zero, their energies agreed within 0.13 meV per atom in nine of ten, but about one magnetic run in fifty ended in another state."}, "notes": ["The moments are spins alone, and a site's is that within a sphere whose radius is about 0.4 of its atom's shortest bond.", "The polarisation is averaged over about 0.1 eV.", "r²SCAN leaves the 4f electron of trivalent Ce at the Fermi level, which can make an insulator a metal. A partly filled 4f shell has several states in r²SCAN, and a calculation can end in one that is up to 0.1 eV per atom above the lowest.", "r²SCAN can give a metal moments that are too large, or that the real one lacks, and can choose the wrong order.", "The moment on Ce is the spin alone, without the orbital moment, which opposes the spin and is usually larger."], "caution": "Some of these results are doubtful; see the notes after them.", "values": {"magnetic_order": "ferromagnetic", "kind_of_order_is_decided_in_this_method": false, "net_moment_μB_per_formula_unit": 1.0, "magnetisation_T": 0.04, "site_moments_μB": {"Ce": 0.56}, "spin_polarisation_at_fermi_level_percent": 100, "whole_band_gap_of_the_insulating_spin_eV": 1.93, "list_of_orders": [{"order": "spins opposed in none of the Ce–Ce pairs at 4.13 Å, none at 4.15 Å and all at 7.02 Å", "energy_meV_per_magnetic_atom": 0.0}, {"order": "parallel spins", "energy_meV_per_magnetic_atom": 0}, {"order": "spins opposed in none of the Ce–Ce pairs at 4.13 Å, all at 4.15 Å and none at 7.02 Å", "energy_meV_per_magnetic_atom": 1.3}, {"order": "spins opposed in half of the Ce–Ce pairs at 4.13 Å, none at 4.15 Å and 1/4 at 7.02 Å", "energy_meV_per_magnetic_atom": 1.4}, {"order": "spins opposed in all of the Ce–Ce pairs at 4.13 Å, none at 4.15 Å and half at 7.02 Å", "energy_meV_per_magnetic_atom": 2.9}]}, "structure": {"cell": {"a": 7.173, "b": 12.421, "c": 7.022, "beta": 110.05}, "sites": [["Na", "2a", 0, 0, 0], ["Na", "4g", 0, 0.3385, 0], ["Pb", "2d", 0, 0.5, 0.5], ["Ce", "4h", 0, 0.1672, 0.5], ["S", "4i", 0.2277, 0, 0.7363], ["S", "8j", 0.2457, 0.1758, 0.2662]], "relaxed_in": "r²SCAN", "starting_structure": "a calculated one from the Alexandria database"}, "ground_state": {"method": "r²SCAN", "program": "dft", "energy_above_hull_meV_per_atom": null}, "notes_on_the_results": {"notes": ["By their coarse meshes of k-points, the list's energies can be several meV off.", "The magnetic order is undecided, since the lowest states are too close to rank with confidence. One of them has opposed spins and no net moment, and the values are for another.", "This is the lowest state found from 13 collinear starts. The list's distances and energies, per Ce, are from rougher runs with fewer k-points, on the structure relaxed from parallel spins. With the full k-points, and relaxed only where that promised a gain, the best other state lies within 0.1 meV per Ce of it. The list leaves out further states.", "The ground state's Fermi level lies less than 0.1 eV above a gap of about 0.8 eV, with 1 electron between them for every 12 atoms, and less than 0.1 eV below a gap of about 0.6 eV, with 1 hole between them for every 12 atoms. It is a half-metal, with its gap in the minority spin.", "The f electrons can settle in several states here, and a plain start needn't reach the lowest. So after a first relaxation and search of the magnetic orders, the DFT code searched for it, on coarse settings and with no symmetry imposed. The r²SCAN structure and order were then found again, starting from that search's orbitals. A lower state may still exist, as in a larger cell. The starts and orders that this record tells of are the second search's. Each search of the orbitals was also tried with a negligible U, of 10⁻⁶ eV, which can change where it ends. The crystal isn't compared with competing phases, since their orbitals weren't searched in that way. The ground state wasn't run with spin–orbit coupling."]}}